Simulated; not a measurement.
{"title": "Diffusion of Ir through Nb, as an interstitial", "series": ["Guests in Nb, between the sites", "Ir in elemental metals, between the sites"], "method": "Plane-wave PAW DFT in our DFT code, in a neutral periodic cell of the ideal crystal, of fixed size, at 0 K, with no zero-point energy or spin–orbit coupling. The learned potential PET-OMat-S 1.0 proposed starting structures, and gives none of the values. r²SCAN relaxed them with quicker settings: a 2×2×2 k-mesh, a smearing of 0.2 eV, coarser grids, larger cores for a host's late metals, and plane waves that fade out around 390 eV. r²SCAN's energies are single points at those structures, on a 5×5×5 mesh (interpolated from a coarser one) with that cutoff at 570 eV and a search for lower electronic and magnetic states, and are extrapolated from a smearing of 0.1 eV to none. PBEsol, RPBE and optB86b-vdW gave single points on the coarse mesh, with spin only where r²SCAN has moments and with those structures stretched to each one's own lattice, and take r²SCAN's correction for the mesh.", "search": "The potential found 4 forms and tried 26 paths between them. r²SCAN then made 11 relaxations, screened the saddles that could matter by single points, and made 15 climbing-image elastic bands, from bent starts. No saddle's vibrations were calculated. The search lets the guest push out a host atom that stays near, but adds no other defect to the ideal crystal. This is diffusion through the perfect lattice, while in a real film grain boundaries are often much faster.", "definitions": "The migration barrier is the highest saddle of the lowest path found on which the guest can travel without end, over the defect's lowest form. The highest saddle over the guest's own element is the solution energy plus the barrier. The guest comes from face-centred cubic Ir. A relaxation volume is by how much the defect would swell a free crystal, and directions are on the conventional cell's three axes.", "known_errors": "Against measurements, the main method's activation energies, by the lower of both routes, were 24% off on average (0.28 eV, and at worst 56% too low, for Ni in Zr) for 5 fast diffusers in Ti and Zr. Differences between guests in one host were off by 0.26 eV, which is 26% of their mean size, and 6 of the 6 over 0.3 eV had the right sign. That misses our mark for the values. The barrier wasn't checked apart from the other terms. In tests, a final mesh 1.6 times as dense moved 9 barriers by 0.01 eV on average (0.4% of their size, and 0.03 eV at most), and 21 vacancies' formation energies by 0.03 eV on average (1.4% of their size, and 0.13 eV at most). Cells of twice the size moved 14 barriers by 0.09 eV on average (3.0% of their size, and 0.39 eV at most), and 12 vacancies' formation energies by 0.07 eV on average (2.3% of their size, and 0.29 eV at most). VASP in our DFT code's place moved 7 barriers by 0.01 eV on average (0.3% of their size, and 0.02 eV at most), and 4 vacancies' formation energies by 0.01 eV on average (0.3% of their size, and 0.02 eV at most). The search can miss a lower path or form. Of 53 routes that a test searched again, twice as hard and with other potentials, 4 ended with a saddle or a resting form over 0.1 eV lower, and 2 with one that much higher, by up to 23% of the barrier. ", "host": {"name": "Nb", "structure": "body-centred cubic", "space_group": "Im-3m (229)", "r²SCAN lattice constants, Å": [3.304, 3.304, 3.304], "r²SCAN bulk modulus, GPa": 175, "supercell": "108 sites, at least 14.02 Å from their images"}, "values": {"migration barrier, eV": {"r²SCAN": 0.05, "PBEsol": 0.07, "RPBE": 0.06, "optB86b-vdW": 0.07}, "solution energy, eV": {"r²SCAN": 1.7, "PBEsol": 2.29, "RPBE": 1.9, "optB86b-vdW": 2.15}, "highest saddle over the guest's own element, eV": {"r²SCAN": 1.75, "PBEsol": 2.36, "RPBE": 1.96, "optB86b-vdW": 2.21}, "highest saddle over the guest on a host's site, eV": {"r²SCAN": 3.71, "PBEsol": 4.14, "RPBE": 3.7, "optB86b-vdW": 4.01}, "directions": "That barrier is for travel in all three dimensions.", "agreement": "r²SCAN, PBEsol, RPBE and optB86b-vdW put the migration barrier from 0.05 to 0.07 eV, a spread of 40% of r²SCAN's value."}, "rates": {"about": "Each is log₁₀ of a rate in s⁻¹, as ν exp(−E/kT) with that functional's energy. ν is 1.5 THz, the frequency in a sine-shaped well of the limiting hop's r²SCAN height, length and mass. That leaves out the entropy and the number of equivalent hops, which can add two or more decades, and an error of 0.1 eV is 0.75 decades at 400 °C. Where the barrier is under a few kT, this law doesn't hold.", "one interstitial's passages over the highest saddle": {"100 °C": {"r²SCAN": 11.5, "PBEsol": 11.2, "RPBE": 11.3, "optB86b-vdW": 11.3}, "400 °C": {"r²SCAN": 11.8, "PBEsol": 11.6, "RPBE": 11.7, "optB86b-vdW": 11.7}, "800 °C": {"r²SCAN": 11.9, "PBEsol": 11.8, "RPBE": 11.9, "optB86b-vdW": 11.9}}}, "the lowest form, in r²SCAN": {"form": "The guest lies off the sites, 1.24 Å from the nearest. Empty or shared site: Nb (1.2 Å from the guest). An atom of Nb lies off the sites, 2.36 Å from the guest.", "guest's nearest atoms' distances, Å": {"Nb": [2.36, 2.42, 2.56, 2.71, 2.71, 2.92, 2.94]}, "guest's Bader charge, e": -1.89, "guest's Bader volume, Å³": 22.2, "guest's moment, μB": 0.0, "relaxation volume, Å³": 24.7, "atoms around the guest (x y z from it, Å)": "Nb 1.64 0.52 -1.62; Nb -1.11 -1.84 1.11; Nb -0.93 2.18 0.95; Nb -2.57 0.26 -0.82; Nb 0.83 0.26 2.57; Nb -0.76 -1.38 -2.46; Nb 2.48 -1.38 0.77; Nb -0.76 1.90 -2.48; Nb 2.48 1.90 0.77; Nb 0.86 -3.03 -0.84"}, "the highest saddle, in r²SCAN": {"on a hop in which": "the guest moves 0.77 Å", "guest's nearest atoms' distances, Å": {"Nb": [2.39, 2.39, 2.63, 2.63, 2.79, 2.8, 3.0, 3.0]}, "guest's Bader charge, e": -1.93, "guest's Bader volume, Å³": 22.6, "guest's moment, μB": 0.0, "relaxation volume, Å³": 24.8, "atoms around the guest (x y z from it, Å)": "Nb -1.38 -0.97 -1.69; Nb 1.39 1.68 0.96; Nb 0.85 -2.41 0.62; Nb -0.84 -0.62 2.42; Nb -2.53 1.04 0.58; Nb 2.54 -0.58 -1.05; Nb 0.82 1.05 -2.69; Nb -0.81 2.69 -1.05; Nb -2.47 -2.25 0.58; Nb 2.49 -0.58 2.25"}, "path": {"about": "Energies here are r²SCAN's with the quicker settings, over form A, which is the lowest with the final ones. These hops can be repeated without end, and each round advances the guest by 0.95 Å along [1 1 1] on average.", "forms": {"A": {"energy, eV": 0.0, "form": "The guest lies off the sites, 1.24 Å from the nearest. Empty or shared site: Nb (1.2 Å from the guest). An atom of Nb lies off the sites, 2.36 Å from the guest."}}, "hops": [{"from": "A", "to": "A", "in which": "an atom of Nb moves 0.53 Å and the guest moves 0.52 Å", "top, eV": 0.05}, {"from": "A", "to": "A", "in which": "the guest moves 0.77 Å", "top, eV": 0.06}]}, "run_times": ["r²SCAN relaxation of the perfect supercell, in our DFT code (108 atoms): 98 s on 16 vCPUs (AMD EPYC).", "r²SCAN single points at the full cutoff, on the fine mesh with a search for lower electronic states, and on the coarse mesh, in our DFT code, 4 runs (108 to 109 atoms): 44 to 55 s each on one H100.", "single points in PBEsol, RPBE, optB86b-vdW, in our DFT code, 2 runs (108 to 109 atoms): 13 to 35 s each on one H100.", "relaxations of a reference crystal or molecule in each functional, in our DFT code, 4 runs (1 atoms): 7 to 12 s each on 8 vCPUs (AMD EPYC).", "a search for forms and paths with the learned potential PET-OMat-S 1.0, which only proposes structures (109 atoms): 263 s on 8 vCPUs (Intel Xeon).", "a stretch of the search for the lowest path, which is many r²SCAN relaxations and elastic bands, in our DFT code (109 atoms): 445 s on one H100."]}